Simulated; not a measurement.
{"formula": "LaEuPt2", "space_group": "Amm2", "property": "Mössbauer parameters", "of": {"nucleus": "151Eu"}, "method": {"name": "r²SCAN", "program": "dft", "known_error": "In our tests its isomer shifts missed 26 measured ones by 1.3 mm/s on average, of a range of 14."}, "notes": ["The parameters are for atoms at rest. Velocities are for the γ ray of 21.54 keV. The coupling is eQVzz, for the ground level's tabulated quadrupole moment Q of +903 mb (Stone, IAEA, INDC(NDS)-0833, 2021).", "The isomer shift is against EuF₃, from the density at the nucleus by a straight line that is fitted to the measured shifts of 26 sites. It spreads the shifts of Eu(II) about half as widely again as they are measured. For Eu(III) it has held only in oxides and a fluoride. Beside Cl and Br, r²SCAN left that ion partly divalent, and its shift 4 mm/s too low. We haven't compared this nucleus's calculated couplings with measured ones.", "Spin–orbit coupling is left out, which can move the gradients at and beside Eu and Pt. In our tests it moved some heavy elements' by next to nothing, and Bi's in Bi₂Se₃ by over half.", "The gradients are those of the magnetic state, whose order, uneven filling of the orbitals or slight distortion can give a site a gradient or an asymmetry that the structure's symmetry forbids.", "In a metal, Eu that is really trivalent or of intermediate valence can come out too nearly divalent, with a shift that is several mm/s too low.", "The remaining notes are on the crystal's structure and ground state.", "r²SCAN puts Eu's filled 4f levels too high, which narrows the gap of a compound of divalent Eu or closes it, and its volume can be 5% too small. It also binds trivalent Eu too weakly, by about 0.6 eV for each Eu atom beyond its usual error, in our test against measurement.", "r²SCAN can choose the wrong magnetic order in a metal."], "caution": "The crystal's structure or ground state is in some doubt; see the notes after the results.", "structure": {"cell": {"a": 4.447, "b": 4.02, "c": 11.084}, "sites": [["La", "2a", 0, 0, 0], ["Eu", "2b", 0.5, 0, 0.2756], ["Pt", "2a", 0, 0, 0.7252], ["Pt", "2b", 0.5, 0, 0.552]], "relaxed_in": "r²SCAN", "starting_structure": "a calculated one from the Open Quantum Materials Database"}, "values": {"sites": {"Eu": {"isomer_shift_mm_per_s": -4.5, "quadrupole_coupling_mm_per_s": -1.56, "Vzz_1e21_V_per_m2": -1.24, "asymmetry": 0.69, "Vzz_axis": "along b"}}}, "ground_state": {"method": "r²SCAN", "program": "dft", "energy_above_hull_meV_per_atom": 0, "magnetic_order": "ferromagnetic"}, "notes_on_the_results": {"notes": ["No hyperfine field is given, since in our tests at Eu and Gd its contact part was 3 to 8 times the whole measured field.", "The remaining notes are on the crystal's structure and ground state.", "Spin–orbit coupling takes the ground state's density of states at the Fermi level from 0.72 to 0.87 per eV per atom. So large a change may come from a sharp peak, and is then unreliable."]}, "run_times": {"this_property": ["r²SCAN single point with electric field gradients, 2 runs (4 atoms, spin-polarised): 2.9 min (3,900 k-points) and 5.2 min (10,200 k-points) on 16 vCPUs (Intel Xeon)."]}}